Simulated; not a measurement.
{"formula": "Cr3Ni6Rh2", "space_group": "P-1", "property": "electric field gradients and quadrupole couplings", "method": {"name": "r²SCAN", "program": "our DFT code", "known_error": "In our tests on 74 crystals, none a known magnet or with a U, 83 quadrupole couplings lay typically 10% from the measured ones, but small ones can be far off, and in four salts with nearly degenerate d orbitals Fe's Mössbauer splittings were mostly 1.6 to 3 times too large."}, "notes": ["The gradients are for atoms at rest. Vzz is the tensor's principal value of largest size. A coupling is the size of eQVzz/h, for the isotope's tabulated quadrupole moment Q (Stone, IAEA, INDC(NDS)-0833, 2021). A site's number counts its element's sites in the structure's order.", "The gradients are those of the magnetic state, whose order, uneven filling of the orbitals or slight distortion can give a site a gradient or an asymmetry that the structure's symmetry forbids. Where it makes a site's atoms differ, the largest is given. An NQR line leaves out the hyperfine field of that order, which would split it.", "The remaining notes are on the crystal's structure and ground state.", "r²SCAN puts the magnetic metals Cr, Fe and Co too low in energy beside many of their compounds, so one that has been made can seem unstable, most of all where that element is among its competing phases.", "r²SCAN can give a metal moments that are too large, or that the real one lacks, and can choose the wrong order."], "caution": "Some of these results are doubtful; see the notes after them.", "structure": {"cell": {"a": 4.44, "b": 5.677, "c": 5.708, "alpha": 107.51, "beta": 97.26, "gamma": 104.91}, "sites": [["Cr", "1a", 0, 0, 0], ["Cr", "2i", 0.0977, 0.3732, 0.8168], ["Ni", "2i", 0.1826, 0.7239, 0.6368], ["Ni", "2i", 0.3586, 0.4506, 0.2704], ["Ni", "2i", 0.4562, 0.8156, 0.0834], ["Rh", "2i", 0.2757, 0.0916, 0.4507]], "relaxed_in": "r²SCAN", "starting_structure": "a calculated one from the Alexandria database"}, "values": {"sites": {"Cr1": {"Vzz_1e21_V_per_m2": -1.67, "asymmetry": 0.21, "Vzz_axis": "at 77° to its shortest bond (to Ni)", "isotope": "53Cr", "quadrupole_coupling_size_MHz": 6.05, "highest_NQR_line_MHz": 3.05}, "Cr2": {"Vzz_1e21_V_per_m2": -0.73, "asymmetry": 0.83, "Vzz_axis": "at 64° to its shortest bond (to Ni)", "isotope": "53Cr", "quadrupole_coupling_size_MHz": 2.65, "highest_NQR_line_MHz": 1.47}, "Ni1": {"Vzz_1e21_V_per_m2": 1.02, "asymmetry": 0.75, "isotope": "61Ni", "quadrupole_coupling_size_MHz": 3.99, "highest_NQR_line_MHz": 2.17}, "Ni2": {"Vzz_1e21_V_per_m2": -1.33, "asymmetry": 0.45, "isotope": "61Ni", "quadrupole_coupling_size_MHz": 5.19, "highest_NQR_line_MHz": 2.68}, "Ni3": {"Vzz_1e21_V_per_m2": 2.19, "asymmetry": 0.49, "isotope": "61Ni", "quadrupole_coupling_size_MHz": 8.57, "highest_NQR_line_MHz": 4.45}, "Rh": {"Vzz_1e21_V_per_m2": -2.0, "asymmetry": 0.47}}}, "ground_state": {"method": "r²SCAN", "program": "our DFT code", "energy_above_hull_meV_per_atom": 71, "magnetic_order": "antiferromagnetic"}, "notes_on_the_results": {"notes": ["By Löwdin's projections, Cr1's d orbitals hold 5.07 electrons, and dxy + dx²−y² − (dxz + dyz)/2 − dz² is −0.05, with z along the axis of Vzz; Cr2's d orbitals hold 5.08 electrons, and dxy + dx²−y² − (dxz + dyz)/2 − dz² is −0.03, with z along the axis of Vzz. These counts move charge from anions to cations, so they compare only between sites with like neighbours, and to about 0.03 electron. A positive imbalance makes Vzz more positive, but uneven p orbitals, which aren't counted, often outweigh it.", "The gradient at Ni1, Ni2 and Ni3 is less sure than the known error says. In our repeats of gradients over 0.3 × 10²¹ V/m² that passed our other checks, our DFT code's and VASP's sizes differed by over a quarter at 17 of 48 sites of Ni and 12 of 44 of Ir, against 4% of all others.", "At Ni1, Ni2, Ni3 and Rh, a coarser mesh of k-points may change the gradient by up to a quarter, or by 0.04 × 10²¹ V/m² where it is small.", "Where the asymmetry is near 1, Vzz's sign and axis say little."]}, "run_times": {"this_property": ["Our DFT code, r²SCAN single point with electric field gradients (22 atoms, 770 k-points, spin-polarised): 4.7 min on 32 vCPUs (Intel Xeon).", "Our DFT code, r²SCAN single point with electric field gradients (22 atoms, 378 k-points, spin-polarised): 2.6 min on 16 vCPUs (AMD EPYC).", "Our DFT code, r²SCAN single point (22 atoms, 378 k-points, spin-polarised): 2.3 min on 16 vCPUs (AMD EPYC).", "Together these used 3.8 vCPU-hours."]}}